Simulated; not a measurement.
{"formula": "Sr2V3O8(OH)", "space_group": "P2_1/m", "property": "band gap", "method": {"name": "HSE06, without phonons or spin–orbit coupling", "program": "dft", "known_error": "In our tests on seven magnetic oxides of Ti or V, HSE06's gap was 0.9 to 2.2 eV wider than the measured one."}, "notes": ["Excitations within a partly filled d shell can absorb light far below this gap.", "Coordinates of k are in the reciprocal axes of the conventional cell.", "The remaining notes are on the crystal's structure and ground state.", "r²SCAN+U can choose the wrong magnetic order, or give one to a crystal that really has none."], "structure": {"cell": {"a": 7.611, "b": 6.116, "c": 8.773, "beta": 111.88}, "sites": [["Sr", "2e", 0.2628, 0.25, 0.7514], ["Sr", "2e", 0.6712, 0.25, 0.5902], ["V", "2a", 0, 0, 0], ["V", "2e", 0.0393, 0.25, 0.3407], ["V", "2e", 0.4434, 0.25, 0.1761], ["O", "2e", 0.1953, 0.25, 0.0575], ["O", "2e", 0.2705, 0.25, 0.4553], ["O", "2e", 0.5471, 0.25, 0.0375], ["O", "2e", 0.8183, 0.25, 0.9205], ["O", "2e", 0.9247, 0.25, 0.4701], ["O", "4f", 0.0144, 0.5117, 0.7801], ["O", "4f", 0.4889, 0.527, 0.7003], ["H", "2e", 0.7135, 0.25, 0.9621]], "relaxed_in": "r²SCAN+U (U = 1 eV on V)", "starting_structure": "a measured one from the Crystallography Open Database"}, "values": {"band_gap_eV": 3.14, "gap_type": "indirect, but nearly direct", "valence_top_at": "zone-boundary point k = (0, 0.5, 0.5)", "conduction_bottom_at": "Γ", "least_direct_gap_eV": 3.16, "least_direct_gap_at": "Γ", "sizes_of_the_largest_moments_within_atomic_spheres_μB": {"V": 1.52}}, "ground_state": {"method": "r²SCAN+U", "program": "dft", "energy_above_hull_meV_per_atom": 0, "band_gap_eV": 1.66, "magnetic_order": "antiferromagnetic"}, "run_times": {"this_property": ["HSE06 single point with band energies (30 atoms, 24 k-points, bands at 4 k-points, spin-polarised): 2.2 min on 16 vCPUs (AMD EPYC)."]}}